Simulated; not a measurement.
{"formula": "KHg2(SO3)Cl3", "space_group": "Cmc2_1", "property": "refractive index and optical absorption", "method": {"name": "r²SCAN+rVV10 by independent particles, moved to HSE06's gap, without excitons, local fields, phonons or spin–orbit coupling", "program": "dft", "known_error": "In our tests on 54 crystals with direct gaps over 1.2 eV, it missed the refractive index measured below the gap by 3% on average, while Abbe numbers were about a quarter too high, and absorption near the edge was often only half the measured."}, "notes": ["Local fields would lower the index and the absorption most for light polarised perpendicular to its layers. In our tests on four layered semiconductors, that index less the one within the layers was 0.2 to 0.6 too high, so a large birefringence may be half the real one, and a small one many times too small or of the wrong sign. If p, d or f levels of Hg form a band edge, spin–orbit coupling mixes them, which can brighten a weak or forbidden transition, though not one that parity forbids, and can shrink the spread between polarisations.", "The onsets share the error of HSE06's gap. In our tests on 150 semiconductors to which it gave 1 to 4 eV, HSE06 missed the measured gap by 0.3 eV on average, and was up to about 1 eV too narrow in ionic ones.", "The remaining notes are on the crystal's structure and ground state.", "The gap in r²SCAN+rVV10 is typically 20 to 30% too narrow, by our tests."], "structure": {"cell": {"a": 5.812, "b": 21.421, "c": 6.776}, "sites": [["K", "4a", 0, 0.2359, 0], ["Hg", "4a", 0, 0.06, 0.4668], ["Hg", "4a", 0, 0.4001, 0.3641], ["S", "4a", 0, 0.1682, 0.5502], ["Cl", "4a", 0, 0.0522, 0.9426], ["Cl", "4a", 0, 0.3448, 0.6578], ["Cl", "4a", 0, 0.4645, 0.0849], ["O", "4a", 0, 0.2073, 0.3743], ["O", "8b", 0.2092, 0.1775, 0.671]], "relaxed_in": "r²SCAN+rVV10", "starting_structure": "a calculated one from the Materials Project"}, "values": {"refractive_index_at_long_wavelengths": 1.9, "electronic_permittivity": 3.59, "refractive_index_at_589_nm": 1.95, "refractive_index_at_589_nm_by_polarisation": {"along a": 1.83, "along b": 2.08, "along c": 1.92}, "birefringence_at_long_wavelengths": 0.206, "birefringence_at_589_nm": 0.248, "abbe_number": 24, "onset_of_direct_absorption_at_1_per_μm_eV": 4.18, "onset_above_band_gap_eV": 0.26, "onset_of_direct_absorption_at_10_per_μm_eV": 4.72, "direct_absorption_at_589_nm_per_μm": 0, "efficiency_of_an_ideal_solar_cell_0.5_μm_thick_by_direct_absorption_percent": 0.0}, "ground_state": {"method": "r²SCAN+rVV10", "program": "dft", "energy_above_hull_meV_per_atom": 55, "magnetic_order": "none"}, "notes_on_the_results": {"notes": ["Every transition is moved up by 0.82 eV, which makes the least direct gap 4.11 eV, as in HSE06. The band gap in HSE06 is 3.92 eV, and without phonons nothing is absorbed between the two.", "The transition across r²SCAN+rVV10's least direct gap, at Γ, is weak: its Kane energy 2|p|²/m is 0.25 eV, as a mean over polarisations (0.00 along a, 0.76 along b and 0.00 along c). The first transition at that point whose mean Kane energy is 1 eV or more lies 0.62 eV higher.", "Some polarisation reaches 1 per μm at 4.12 eV, and at 4.46 eV all of them do, a spread of 0.34 eV. By axis, it is first reached at 4.31 eV along a, 4.12 eV along b and 4.46 eV along c. In between, the strongest absorption falls back to 1.9 per μm, at 4.37 eV.", "Up to 11 eV, the mean ε₂, smoothed, has peaks of 4.6 at 4.9 eV, 3.1 at 6.1 eV, 4.5 at 7.1 eV and 3.2 at 9.1 eV."]}, "run_times": {"this_property": ["HSE06 single point with band energies (20 atoms, 15 k-points, bands at 5 k-points): 36 s on 16 vCPUs (AMD EPYC).", "r²SCAN+rVV10 single point with independent-particle optics, 2 runs (20 atoms, 48 k-points): 61 s (1 k-point for the optics, 38 empty bands) and 13 min (80 empty bands) on 4 vCPUs (AMD EPYC).", "Together these used 67 vCPU-minutes."]}}